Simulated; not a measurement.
{"formula": "VRu2Rh5", "space_group": "Fmm2", "property": "plasma frequency and Fermi velocity", "method": {"name": "r²SCAN", "program": "The DFT code and BoltzTraP2 26.3.1", "known_error": "In our tests on 28 metals, its plasma frequencies missed the measured ones by 13% in the median and were mostly too high, most of all in the magnets Fe and FeSn, at 1.7 and 2.6 times the measured."}, "notes": ["BoltzTraP2 interpolated the bands from 2178 irreducible k-points. The sums over the Fermi surface are at 300 K, without spin–orbit coupling. The plasma frequency is Drude's, unscreened. All electrons are taken to have one mean free path λ, which isn't calculated. Correlations that make electrons heavier are left out."], "values": {"plasma_frequency_eV": 4.57, "rms_fermi_velocity_1e5_m_per_s": 3.14, "resistivity_times_mean_free_path_1e-16_ohm_m2": 8.48, "lowest_plasma_frequency_eV": 3.85, "highest_plasma_frequency_eV": 5.14, "resistivity_times_mean_free_path_along_best_axis_1e-16_ohm_m2": 7.33, "resistivity_times_mean_free_path_along_worst_axis_1e-16_ohm_m2": 10.2}, "structure": {"cell": {"a": 5.378, "b": 8.579, "c": 9.386}, "sites": [["V", "4a", 0, 0, 0], ["Ru", "8c", 0, 0.247, 0.1587], ["Rh", "4a", 0, 0, 0.4971], ["Rh", "8b", 0.25, 0.25, 0.4116], ["Rh", "8d", 0.2506, 0, 0.2438]], "relaxed_in": "r²SCAN", "starting_structure": "a calculated one from the Alexandria database"}, "ground_state": {"method": "r²SCAN", "program": "dft", "energy_above_hull_meV_per_atom": 52, "magnetic_order": "none"}, "notes_on_the_results": {"notes": ["The plasma frequency is 5.14 eV along a, 4.63 along c and 3.85 along b, with a root mean square of 4.57. On their own k-mesh, these sums have 1.10 states per eV and atom at the Fermi level.", "The resistivity times λ is 7.33 × 10⁻¹⁶ Ω m² along a, 8.41 along c and 10.2 along b, with a harmonic mean of 8.48."]}, "run_times": {"this_property": ["r²SCAN single point with band energies (8 atoms, 432 k-points, bands at 125 k-points): 45 s on 4 vCPUs (Intel Xeon).", "r²SCAN single point with band energies, 10 runs (8 atoms, 432 k-points): from 10 s (bands at 343 k-points) to 29 s (bands at 544 k-points) on 16 vCPUs, summing to 3.1 min.", "BoltzTraP2, band interpolation and Boltzmann transport, 4 runs (8 atoms, 10 bands): from 5 s (125 irreducible k-points) to 30 s (2,178 irreducible k-points) on 4 vCPUs (AMD EPYC), summing to 53 s.", "Together these used 56 vCPU-minutes."]}}